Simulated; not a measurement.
{"formula": "Rb3BaMn2F9", "space_group": "P-3m1", "property": "refractive index and optical absorption", "method": {"name": "r²SCAN+U by independent particles, moved to HSE06's gap, without excitons, local fields, phonons or spin–orbit coupling", "program": "dft", "known_error": "We have no test on magnets, and in our tests on 54 other crystals with direct gaps over 1.2 eV, it missed the refractive index measured below the gap by 3% on average."}, "notes": ["In a magnet one shift for all transitions is crude, and those within an ion's own shell, which colour many such crystals, are missing.", "The onsets share the error of HSE06's gap. We have no test on such salts of divalent manganese, and in our tests on ten ionic halides without moments, to which it gave 4 to 6 eV, HSE06 was 1.1 to 2.6 eV narrower than the measured band gap.", "The remaining notes are on the crystal's structure and ground state.", "In our tests on five chlorides and bromides, the gap in r²SCAN with a U was up to 1.5 eV too narrow. We have tested no fluoride, whose gap may be several eV too narrow.", "r²SCAN+U can choose the wrong magnetic order, or give one to a crystal that really has none."], "structure": {"cell": {"a": 6.164, "c": 8.326}, "sites": [["Rb", "1a", 0, 0, 0], ["Rb", "2d", "1/3", "2/3", 0.2704], ["Ba", "1b", 0, 0, 0.5], ["Mn", "2d", "1/3", "2/3", 0.85], ["F", "3e", 0.5, 0, 0], ["F", "6i", 0.1734, 0.8266, 0.7076]], "relaxed_in": "r²SCAN+U (U = 1.7 eV on Mn)", "starting_structure": "a calculated one from the Alexandria database"}, "values": {"refractive_index_at_long_wavelengths": 1.47, "electronic_permittivity": 2.17, "refractive_index_at_589_nm": 1.48, "refractive_index_at_589_nm_by_polarisation": {"across c": 1.48, "along c": 1.49}, "birefringence_at_long_wavelengths": 0.011, "birefringence_at_589_nm": 0.011, "abbe_number": 78, "onset_of_direct_absorption_at_1_per_μm_eV": 6.49, "onset_above_band_gap_eV": 1.77, "onset_of_direct_absorption_at_10_per_μm_eV": 7.71, "direct_absorption_at_589_nm_per_μm": 0, "efficiency_of_an_ideal_solar_cell_0.5_μm_thick_by_direct_absorption_percent": 0.0}, "ground_state": {"method": "r²SCAN+U", "program": "dft", "energy_above_hull_meV_per_atom": 61, "magnetic_order": "antiferromagnetic"}, "notes_on_the_results": {"notes": ["Every transition is moved up by 0.98 eV, which makes the least direct gap 4.75 eV, as in HSE06. The band gap in HSE06 is 4.72 eV, and without phonons nothing is absorbed between the two.", "The transition across r²SCAN+U's least direct gap, at Γ, is forbidden or nearly so: its Kane energy 2|p|²/m is under 0.01 eV. No transition at that point up to 3.0 eV higher has a mean Kane energy of 1 eV.", "Direct absorption that is under 1 per μm, but can still matter in a thick piece, begins at the least direct gap of 4.75 eV.", "The polarisations' onsets lie close together: their spread, from where one reaches 1 per μm to where all do, is 0.08 eV.", "Up to 12 eV, the mean ε₂, smoothed by 0.1 eV, has peaks of 0.71 at 7.8 eV, 1.8 at 10.3 eV and 1.9 at 11.8 eV."]}, "run_times": {"this_property": ["HSE06 single point with band energies (15 atoms, 18 k-points, bands at 2 k-points, spin-polarised): 57 s on 16 vCPUs (Intel Xeon).", "r²SCAN+U single point with independent-particle optics (15 atoms, 144 k-points, 135 bands, k·p interpolation between the k-points, spin-polarised): 4.0 min on 4 vCPUs (Intel Xeon).", "r²SCAN+U single point with independent-particle optics (15 atoms, 144 k-points, 1 k-point for the optics, 45 empty bands, spin-polarised): 2.4 min on 4 vCPUs (Intel Xeon).", "Together these used 41 vCPU-minutes."]}}